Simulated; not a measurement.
{"formula": "Ce5Si3", "space_group": "I4/mcm", "property": "orbital make-up of the electronic states", "method": {"name": "r²SCAN, with Löwdin's projections of the states", "program": "our DFT code", "known_error": "In our tests on 61 crystals, our DFT code and VASP agreed within 0.05 eV on a centre and 1 point on a share nine times in ten, but another choice of orbitals often changes a share by 10 to 60% of itself, and typically moves a centre by 0.1 eV, or by 0.3 for an early metal's d and 0.7 for a metal's p."}, "notes": ["Our DFT code projects the states on free atoms' orbitals, made orthogonal by Löwdin's method, and our own script averages over energy, so counts and shares are approximate.", "A shell's centre is the mean energy of the middle 80% of its filled states, over all its element's atoms, and its marks are the means around their 10% and 90% points. Its count includes its share of the bonds, so a formally empty shell has one too.", "Energies are from the Fermi level, and states are counted down to −12 eV, or −17 for Ce 5d and Si 3p. A shell may have gaps between its marks, so its centre is a mean and needn't be a level. Weight in a distant band can pull a mark far out, and the centre too.", "Densities of states are of both spins, and are converged to about 5%, except beside narrow peaks and in dips. Those at the Fermi level are averaged over about 0.1 eV, so beside a steep edge they take in its tail.", "The rest of the states lies in shells that aren't named, such as most elements' outer s, or in no orbital, as between the atoms. Most metals' empty p shells aren't projected on, so their neighbours' counts and shares take in part of that weight.", "The d shell of Ce is wide enough to take in part of the neighbours' states, so its weight in the filled states and at the Fermi level can be too high.", "These states are calculated without spin–orbit coupling, which would split Ce 4f.", "The remaining notes are on the crystal's structure and ground state.", "r²SCAN leaves the 4f electron of trivalent Ce at the Fermi level, which can make an insulator a metal. A partly filled 4f shell has several states in r²SCAN, and a calculation can end in one that is up to 0.1 eV per atom above the lowest.", "r²SCAN can give a metal moments that are too large, or that the real one lacks, and can choose the wrong order."], "caution": "The crystal's structure or ground state is in some doubt; see the notes after the results.", "values": {"filled_shells": {"Ce 5d": {"electrons_per_atom": 2.3, "centre_eV": -1.74, "lower_mark_eV": -5.4, "upper_mark_eV": -0.3}, "Ce 4f": {"electrons_per_atom": 1.1, "centre_eV": -0.41, "lower_mark_eV": -1.6, "upper_mark_eV": -0.1}, "Si 3p": {"electrons_per_atom": 2.7, "centre_eV": -2.12, "lower_mark_eV": -3.6, "upper_mark_eV": -1.0}}, "states_at_the_fermi_level_per_eV_per_atom": 1.16, "mean_states_per_eV_per_atom_in_ranges_from_the_fermi_level": {"−1.5 to 0 eV": 1.11, "−0.3 to 0 eV": 1.68, "0 to 0.3 eV": 1.71, "0 to 1.5 eV": 4.37}, "shares_at_the_fermi_level_percent": {"Ce 4f": 54, "Ce 5d": 37, "Si 3p": 3, "the rest": 5}, "states_at_the_fermi_level_per_eV_per_atom_of_its_element": {"Ce 5d": 0.69, "Ce 4f": 1.0, "Si 3p": 0.1}}, "structure": {"cell": {"a": 7.852, "c": 12.971}, "sites": [["Ce", "4c", 0, 0, 0], ["Ce", "16l", 0.1822, 0.6822, 0.1528], ["Si", "4a", 0, 0, 0.25], ["Si", "8h", 0.3882, 0.8882, 0]], "relaxed_in": "r²SCAN", "starting_structure": "a calculated one from the Materials Project"}, "ground_state": {"method": "r²SCAN", "program": "our DFT code", "energy_above_hull_meV_per_atom": 0, "magnetic_order": "ferromagnetic"}, "notes_on_the_results": {"notes": ["Within 1.5 eV of the Fermi level the density of states, per eV and atom and averaged over about 0.1 eV, is highest (6.99) at +1.25 eV. Within 1.5 eV of the Fermi level it is lowest (0.55) at −0.75 eV.", "The remaining notes are on the crystal's structure and ground state.", "Learned potentials relaxed some other structures of this formula and put them higher, and DFT didn't calculate them, so one may still be lower."]}, "run_times": {"this_property": ["Our DFT code, r²SCAN single point with density of states (16 atoms, 6×6×6 k-mesh, 10×10×10 k-mesh for the density of states, spin-polarised): 2.4 min on 16 vCPUs (AMD EPYC)."]}}